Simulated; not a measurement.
{"step": "Mo(NH)(OH)Cl2* → Mo(NH)(OH)Cl* + Cl*", "face": "β-Mo₂N(001)", "about": "Part of a network of reactions for the thermal atomic layer deposition of Mo2N on itself. The slab was cut from the crystal at rev-vdW-DF2's lattice (a = 4.244, c = 7.987 Å), and is 10.3 Å thick, with its lowest 67% of atoms held and Mo and N outermost. In rev-vdW-DF2 it had the lowest surface energy of 12 endings with the film's own formula, of 8 low-index faces that aren't polar, each in its smallest cell. In rev-vdW-DF2's tests of this slab with Cl, CO and an adatom, a finer k-mesh than the energies' moved an energy of adsorption by up to 0.03 eV (1.3%), a wider cell (where the site was the same) by 0.01 eV (0.4%), and more held layers by 0.01 eV (0.6%), where the percentages are of those energies' mean size. In rev-vdW-DF2 3.5% of the bulk crystal's phonon modes are imaginary, down to 125i cm⁻¹, so it may distort, though this slab didn't. By that functional's static energies this ending would take up more N wherever the film is stable, so a lone fragment here binds to a face that would probably be partly covered. Vibrations are taken on a rigid slab, so by the reduced mass the stretch of a bond to one of its N, other than H's, can be a quarter or more too low. The film is taken to be this form of the crystal, though it may grow in another, or be amorphous.", "method": "Plane-wave PAW DFT in our DFT code. rev-vdW-DF2 made the structures and vibrations, from starts that learned potentials proposed, and r²SCAN+rVV10, optB88-vdW and RPBE are single points on those structures. optB88-vdW is close kin to rev-vdW-DF2, so their agreement shows little, and RPBE has no dispersion, so it binds large fragments too weakly. A star marks what is adsorbed. Each fragment is alone in its cell on a clean face, where a film that grows is crowded and rough. Energies are electronic, with no zero-point energy unless they say so. The slab is Mo72N36, with its lowest 72 atoms held, in a cell of 1.08 nm² by 25 Å, with a dipole correction. Its k-mesh is 2×2 shifted for structures and 3×3 shifted for energies, which are extrapolated from a Gaussian smearing of 0.2 eV. Each energy had a search for lower electronic states. rev-vdW-DF2's also tested for a magnet, and the other methods have spin only where it found one. Wavenumbers are with the slab held still, so by the reduced mass the stretch of a bond to one of its atoms is too low, by up to about half where that atom is much the lighter. Reactants and products are each at their lowest found, and apart, from runs that aren't among those timed here. Atoms count as bonded within 1.22 times the sum of their covalent radii plus 0.1 Å, and hollows of different stacking aren't told apart.", "search": "The learned potential PET-MAD began 18 scans and 40 guesses with the bonds half made, and refined the lowest, which it also tried at 24 other places. Another learned potential climbed from 32 copies of the lowest tops. DFT tried 3 of the lowest paths, and a lower one may exist. Moves between sites and conformers are taken to be faster than the step. One calculator jumped between all these structures, which is the likely cause of any warning on its trajectory's energy.", "known_errors": ["Against 15 barriers of small molecules on Ru, Rh, Ir and NiAl, derived from measurements (three are those of functionals that match molecular beams, one of them RPBE), the mean absolute error was 0.41 eV (46% of the mean size) in rev-vdW-DF2, 0.50 (55%) in r²SCAN+rVV10, 0.35 (39%) in optB88-vdW and 0.16 (18%) in RPBE. On average rev-vdW-DF2 put the 7 from the gas 0.56 eV (77%) too low, the 5 splittings on the surface 0.29 eV (31%) too low and the 3 recombinations 0.28 eV (22%) too high. In rev-vdW-DF2, 29 differences between them of over 0.2 eV (0.87 on average) were 58% off, and 86% had the right sign. So rev-vdW-DF2 missed our pass mark (0.2 eV and 25%, with differences under 50% off and 85% right in sign). RPBE met it. Trends between faces are barely tested. No measured case had a halogen, a precursor or a large ligand, or was on Mo or a silicide.", "In all 26 whole reactions that were checked against tabulated enthalpies (of metal halides, carbonyls and RuO₄), all four methods put the way from the gaseous precursor to the film too far uphill, by a mean 1.6 to 1.9 eV a molecule (47% to 57% of the mean size). Their spread doesn't show this error, and how it's shared among the steps is unknown.", "A random 162 steps were searched again on PET-MAD alone, about three times as hard and from another seed. In rev-vdW-DF2 its top was over 0.1 eV lower (about 14% of a typical barrier) in 24, and that much higher in 11. Only 10 of the lower ones were converged saddles that lead to the products, and those were at most 0.5 eV lower.", "As a test of the program alone, VASP made r²SCAN+rVV10 single points on the same structures for 1099 steps of smaller fragments without spin. Its barriers differed from our DFT code's by a mean 0.004 eV (0.6% of their mean size), and by at most 0.03."], "outcome": "The top is a saddle that was converged on DFT's forces, with a negative curvature along its mode. DFT relaxations from its two sides gave the structures before and after it. Those could stop at 0.05 eV/Å, so either may be a shelf and no true minimum.", "top_above_the_reactants_eV": {"r²SCAN+rVV10": 0.74, "optB88-vdW": 0.67, "RPBE": 0.74}, "reaction_energy_eV": {"rev-vdW-DF2": 0.22, "r²SCAN+rVV10": 0.17, "optB88-vdW": 0.21, "RPBE": 0.24, "range": "0.07 eV, 33% of their mean size (0.05 eV without RPBE)", "signs": "agree"}, "rates": {"about": "By transition-state theory, at kT/h over the highest in free energy of the top and the two sides, with no tunnelling, diffusion or count of equivalent paths. Where two fragments meet, a constant is per site, and is to be multiplied by both coverages. The adsorbate's atoms vibrate harmonically on a rigid slab, with imaginary modes and those under 50 cm⁻¹ raised to that, which understates the entropy of what is loosely bound.", "°C": [200, 300, 400], "forward": {"rev-vdW-DF2_zero_point_change_to_the_top_eV": -0.03, "rev-vdW-DF2_prefactor_over_the_top_at_300_°C_per_s": "1.1e+13", "log10_rate_constant_per_s": {"rev-vdW-DF2": [5.6, 6.9, 7.9], "r²SCAN+rVV10": [5.4, 6.8, 7.7], "optB88-vdW": [6.1, 7.4, 8.2], "RPBE": [5.4, 6.8, 7.7], "range": [0.7, 0.6, 0.5], "range_without_RPBE": [0.7, 0.6, 0.5]}}, "backward": {"rev-vdW-DF2_zero_point_change_to_the_top_eV": 0.0, "rev-vdW-DF2_prefactor_over_the_top_at_300_°C_per_s": "1.2e+12", "log10_rate_constant_per_s": {"rev-vdW-DF2": [6.7, 7.7, 8.3], "r²SCAN+rVV10": [6.1, 7.1, 7.9], "optB88-vdW": [7.2, 8.1, 8.7], "RPBE": [6.7, 7.7, 8.3], "range": [1.1, 1.0, 0.8], "range_without_RPBE": [1.1, 1.0, 0.8]}}}, "in_rev-vdW-DF2": {"apart": {"Mo(NH)(OH)Cl2*": "Mo to 4 Mo; Cl to 1 Mo (×2); N to 1 Mo; O to 1 Mo", "Mo(NH)(OH)Cl*": "Mo to 4 Mo; Cl to 1 Mo; N to 1 Mo; O to 1 Mo", "Cl*": "Cl to 2 Mo"}, "along_the_path": {"before": {"eV_against_the_top_on_the_structures_mesh": -0.45, "parting_Mo1–Cl3_Å": 2.4, "bonded": "Mo to 4 Mo; Cl to 1 Mo (×2); N to 1 Mo; O to 1 Mo"}, "top": {"eV_against_the_top_on_the_structures_mesh": 0.0, "parting_Mo1–Cl3_Å": 2.95, "bonded": "Mo to 4 Mo; Cl to 1 Mo; Cl to 2 Mo; N to 1 Mo; O to 1 Mo"}, "after": {"eV_against_the_top_on_the_structures_mesh": -0.3, "parting_Mo1–Cl3_Å": 4.49, "bonded": "Mo to 4 Mo; Cl to 1 Mo; Cl to 2 Mo; N to 1 Mo; O to 1 Mo"}}, "at_the_top": {"bonds_to_the_slab_Å": {"Mo1–Mo(s)": [2.6, 2.72, 2.89, 3.08], "Cl2–Mo(s)": [2.5], "Cl3–Mo(s)": [2.53, 2.77], "N4–Mo(s)": [2.03], "O6–Mo(s)": [2.12]}, "own_bonds_Å": {"Mo1–Cl2": 2.52, "Mo1–Cl3": 2.95, "Mo1–N4": 1.89, "N4–H5": 1.02, "Mo1–O6": 2.08, "O6–H7": 0.97}, "bader_charge_e": -1.4, "bader_charges_e": {"Mo1": 1.16, "Cl2": -0.59, "Cl3": -0.62, "N4": -1.15, "H5": 0.37, "O6": -1.15, "H7": 0.56}, "work_function_eV": {"clean": 4.15, "with_it": 4.1}, "d_band_centre_of_the_bonded_atoms_when_clean_eV": -0.31, "largest_move_of_a_slab_atom_Å": 0.32, "wavenumbers_cm-1": "118i 77 98 107 131 172 178 203 218 232 238 357 429 474 543 584 699 744 766 3387 3630", "structure_Å": "Mo1 0.00 0.00 1.68; Cl2 -1.88 -1.57 2.29; Cl3 2.39 1.72 1.89; N4 1.16 -1.48 1.85; H5 1.36 -2.14 2.60; O6 -1.54 1.38 1.92; H7 -2.31 1.06 2.43; Mo(s) 1.14 1.28 -0.26; Mo(s) -1.82 -1.61 -0.21; Mo(s) 1.07 -1.68 -0.17; Mo(s) -1.76 1.32 -0.19; Mo(s) 4.13 1.41 -0.24"}}, "doubts": ["Some of these results are doubtful; see the notes after them."], "notes_on_the_results": {"doubts": ["Mo(NH)(OH)Cl2* had the program's warning on its electronic state: density in vacuum.", "The top had the program's warning on its electronic state: density in vacuum."]}, "run_times": ["a search for a fragment's poses with the learned potential PET-MAD (115 atoms): 1,281 s on 16 vCPUs (Intel Xeon).", "a search for a step's saddles with the learned potential PET-MAD (115 atoms): 651 s on 16 vCPUs (AMD EPYC).", "rev-vdW-DF2 search for a saddle and its ends in our DFT code, with the learned potential PET-MAD choosing the steps, 2 runs (115 atoms): 983 to 1,493 s each on 16 vCPUs (Intel Xeon).", "rev-vdW-DF2 relaxation of a slab in our DFT code (108 atoms): 56 s on 16 vCPUs (AMD EPYC).", "rev-vdW-DF2 single point on a slab in our DFT code, with a search for lower electronic states, 3 runs (108 to 115 atoms): 35 to 578 s each on 16 vCPUs (AMD EPYC, Intel Xeon).", "r²SCAN+rVV10 single point on a slab in our DFT code, with a search for lower electronic states, 2 runs (108 to 115 atoms): 282 to 332 s each on 16 vCPUs (AMD EPYC, Intel Xeon).", "optB88-vdW single point on a slab in our DFT code, with a search for lower electronic states, 2 runs (108 to 115 atoms): 247 to 279 s each on 16 vCPUs (Intel Xeon).", "RPBE single point on a slab in our DFT code, with a search for lower electronic states, 2 runs (108 to 115 atoms): 87 to 180 s each on 16 vCPUs (AMD EPYC, Intel Xeon).", "searches for saddles and their ends with a learned potential, and not DFT (115 atoms): 27 s on one shared H100.", "rev-vdW-DF2 force constants of an adsorbate by finite differences in our DFT code, 2 runs (115 atoms): 389 to 416 s each on 16 vCPUs (AMD EPYC)."]}